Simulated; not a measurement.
{"formula": "Be2SiO4", "space_group": "R-3", "property": "the electronic and static permittivities, Born charges and optical vibrations at Γ", "method": {"name": "the dielectric response, starting from the crystal as relaxed in revPBE", "program": "our DFT code", "run_in": "revPBE", "as_run": ["Our DFT code calculated the response to a field and the vibrations at Γ by perturbation theory in revPBE, for the relaxed crystal."], "by_quantity": ["birefringence: revPBE, of the electrons alone, at long wavelengths; in size", "refractive index: revPBE, of the electrons alone, at long wavelengths"], "in_general": "Perturbation theory gives the electronic permittivity and, except in most magnets, the Born charges. Where it can't take the ground state's functional, another stands in. Harmonic vibrations give the ions' part. Against measurements, r²SCAN's electronic permittivity was typically 5% off (HSE06's 2%), at worst 31% high or 66% low, and the top frequency 3%. Across 120 crystals, r²SCAN's static permittivity was typically 4% off below 20, and 21% above. Our DFT code gives the electrons' response and force constants. A repeat uses VASP. Our own scripts take slopes where runs give only forces or Berry phases, impose symmetry and sum rules, find the modes, and apply Gonze and Lee's formulas."}, "notes": ["Our DFT code calculated the response to a field and the vibrations at Γ by perturbation theory in revPBE, for the relaxed crystal."], "structure": {"cell": {"a": 12.653, "c": 8.369}, "sites": [["Be", "18f", 0.0153, 0.2097, 0.4156], ["Be", "18f", 0.0165, 0.2111, 0.0844], ["Si", "18f", 0.0153, 0.211, 0.75], ["O", "18f", -0.0003, 0.6668, 0.5835], ["O", "18f", 0.0859, 0.2081, 0.5851], ["O", "18f", 0.0875, 0.2092, 0.2497], ["O", "18f", 0.0867, 0.2091, 0.9151]], "relaxed_in": "revPBE", "starting_structure": "a measured one from the Crystallography Open Database"}, "values": {"electronic_permittivity": 2.86, "static_permittivity": 6.4, "refractive_index": 1.692, "birefringence": 0.017, "lowest_optical_vibration_at_Γ_in_cm⁻¹": 156, "highest_vibration_at_Γ_without_the_longitudinal_shift_in_cm⁻¹": 978, "highest_vibration_at_Γ_with_the_longitudinal_shift_in_cm⁻¹": 1061}, "notes_on_the_results": {"notes": ["Electronic permittivity ε∞, with the ions held: 2.84 in the plane of a and b and 2.90 along c, with a mean of 2.86. Well below the gap and above the vibrations, the mean gives a refractive index of 1.692, and the birefringence is 0.017, with the higher index for a field along c.", "Born charges in e, as means over directions, with their range over an element's sites: Be +1.94 to +1.95, Si +3.18, O −1.77 to −1.76.", "Static permittivity, with the ions free and the cell held: 6.32 in the plane of a and b and 6.45 along c, with a mean of 6.36. Of the 3.50 that the ions add to the mean, 0.86 comes from the vibration at 638 cm⁻¹ (kinetic energy 50% O and 48% Be), 0.57 from that at 671 cm⁻¹ (66% Be and 34% O) and 0.32 from that at 846 cm⁻¹ (68% O and 27% Si). The lowest vibration that adds 0.1 or more is at 334 cm⁻¹ (94% O), and adds 0.14. The polar vibrations' mean frequency, weighted by what each adds and taken over inverse squares, is 592 cm⁻¹.", "Optical vibrations at Γ, without the longitudinal shift, run from 156 to 978 cm⁻¹, and number 123. The lowest one's kinetic energy is 72% O and 19% Si, and the highest one's 58% O, 30% Si and 12% Be. With the field that a long polar wave brings, the highest frequency in any direction is 1061 cm⁻¹, and that vibration's kinetic energy is 51% O, 25% Si and 24% Be."]}, "run_times": {"this_calculation": ["Our DFT code, revPBE DFPT Γ-point phonons, permittivity and Born charges with their ground state (42 atoms, 3×3×3 k-mesh, further k-points of its own for the field's response): 55 s on 16 vCPUs (Intel Xeon)."]}}